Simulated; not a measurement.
{"formula": "CuGaTiSe3", "space_group": "Cmcm", "property": "relaxed structure and formation energy", "method": {"name": "r²SCAN", "program": "dft", "known_error": "On compounds other than oxides and halides in our tests, it missed measured formation enthalpies by 0.06 eV per atom and volumes by 1.6% on average. Its competing phases and elements may have used any of our builds. Put on one zero, their energies agreed within 0.13 meV per atom in nine of ten, but about one magnetic run in fifty ended in another state."}, "notes": ["The hull is built from a list of measured and predicted phases of these elements, in the same method. Most of those were relaxed by a learned potential and then loosely by DFT, which in a few left the potential's cell as it was.", "In our tests the cohesive energies of 22 transition metals missed by 0.4 eV per atom on average, and a compound carries its elements' errors in proportion.", "A label such as Se1 counts that element's sites, in the structure's order.", "Our list of phases has no other structure of this formula, so none was compared.", "r²SCAN puts Cu's and Ag's filled d levels too high, so such a compound's gap is typically 0.6 to 1.1 eV too narrow, and can close."], "caution": "Some of these results are doubtful; see the notes after them.", "structure": {"cell": {"a": 3.686, "b": 13.524, "c": 9.799}, "sites": [["Ga", "4c", 0, 0.242, 0.25], ["Cu", "4c", 0, 0.5349, 0.25], ["Ti", "4a", 0, 0, 0], ["Se", "4c", 0, 0.923, 0.25], ["Se", "8f", 0, 0.3685, 0.5495]], "relaxed_in": "r²SCAN", "before_relaxation": {"source": "a guess, made by putting other elements into a known structure and scaling its cell", "space_group": "Cmcm", "cell": {"a": 3.677, "b": 13.962, "c": 9.668}, "sites": [["Ga", "4c", 0, 0.2502, 0.25], ["Cu", "4c", 0, 0.535, 0.25], ["Ti", "4a", 0, 0, 0], ["Se", "4c", 0, 0.9336, 0.25], ["Se", "8f", 0, 0.3753, 0.5524]]}}, "values": {"formation_energy_eV_per_atom": -0.711, "energy_above_hull_meV_per_atom": 168, "cohesive_energy_eV_per_atom": 3.88, "band_gap_eV": 0.0, "states_at_fermi_level_per_eV_per_atom": 0.07, "unenhanced_sommerfeld_coefficient_mJ_per_K2_per_mol_of_atoms": 0.17, "density_g_per_cm3": 5.68, "volume_Å3_per_atom": 20.35, "magnetic_order": "none", "dimensions_of_bonding": 3, "is_polar": false, "nearest_neighbours_Å": {"Cu–Se": 2.36, "Ti–Se": 2.61, "Ga–Se": 3.06}, "neighbours": {"Ga": "8 Se (2 at 3.06, 4 at 3.08 and 2 at 3.40 Å) and 2 Cu at 3.35 Å", "Cu": "4 Se (2 at 2.36 and 2 at 2.38 Å), 4 Ti at 3.10 Å and 2 Ga at 3.35 Å [CuSe₄ tetrahedron, angles 101 to 113°]", "Ti": "6 Se (4 at 2.61 and 2 at 2.66 Å) and 4 Cu at 3.10 Å [TiSe₆ octahedron, angles 85 to 95°]", "Se1": "2 Cu at 2.38 Å (101° apart), 2 Ti at 2.66 Å and 2 Ga at 3.06 Å", "Se2": "1 Cu at 2.36 Å, 2 Ti at 2.61 Å and 3 Ga (2 at 3.08 and 1 at 3.40 Å)"}, "shortest_distances_of_other_pairs_Å": {"Ga–Ga": 3.69, "Cu–Cu": 3.69, "Ti–Ti": 3.69}, "lowest_mixture_of_other_formulas": [{"formula": "GaTi4Se8", "space_group": "F-43m", "share_of_atoms": 0.542, "formation_energy_eV_per_atom": -1.233, "structure_is_by_analogy": true}, {"formula": "GaSe", "space_group": "P6_3/mmc", "share_of_atoms": 0.167, "formation_energy_eV_per_atom": -0.693, "structure_is_from": "the Materials Project"}, {"formula": "CuGaSe2", "space_group": "I-42d", "share_of_atoms": 0.167, "formation_energy_eV_per_atom": -0.575, "structure_is_from": "the Materials Project"}, {"formula": "Cu", "share_of_atoms": 0.125}], "energy_above_that_mixture_meV_per_atom": 168}, "notes_on_the_results": {"notes": ["DFT reaches this structure both by itself and after a learned potential has taken the relaxation's first steps. No distortion of lower symmetry was looked for, except any that an order of spins or orbitals brings, so the crystal may be unstable against one.", "The states at the Fermi level are averaged over about 0.1 eV. Its bands overlap so little that this average may be what gives it most of them, so they and the Sommerfeld coefficient are only rough.", "Through its 8 Se, Ga shares faces with 2 Ga, edges with 4 Ga, 3 Cu and 6 Ti, and corners with 4 Cu and 4 Ti. Through its 4 Se, Cu shares edges with 3 Ga and 4 Ti, and corners with 4 Ga and 2 Cu (Cu–Se–Cu 101°). Through its 6 Se, Ti shares edges with 6 Ga, 4 Cu and 2 Ti, and corners with 4 Ga and 2 Ti (Ti–Se–Ti 134°).", "The formation energy is relative to fcc Cu, α-Ga, ω-Ti (lower in r²SCAN than its usual form) and trigonal Se.", "No lower state came from starting with parallel spins. The first, coarse run had moments, which died in the relaxation.", "It has no gap, as the valence and conduction bands overlap, by at least 0.05 eV."]}, "run_times": {"relaxation_and_ground_state": ["The learned potential PET-MAD, first guess at the structure, which DFT may not use (12 atoms): 13 s on 4 vCPUs (AMD EPYC).", "r²SCAN single point, 5 runs (12 atoms): from 12 s (144 k-points, light settings) to 23 s (144 k-points, spin-polarised, light settings) on 4 vCPUs (AMD EPYC), summing to 89 s.", "r²SCAN relaxation, 5 runs (12 atoms): from 15 s (432 k-points, 2 steps) to 37 s (160 k-points, spin-polarised, 8 steps) on 16 vCPUs (AMD EPYC), summing to 2.3 min.", "r²SCAN single point with band energies, 2 runs (12 atoms, 180 k-points): 20 s (bands at 168 k-points) and 28 s (bands at 551 k-points) on 16 vCPUs (AMD EPYC).", "r²SCAN single point with band energies, 2 runs (12 atoms, 180 k-points): 22 s (bands at 28 k-points) and 23 s (bands at 17 k-points) on 4 vCPUs (AMD EPYC).", "Together these used 60 vCPU-minutes."]}}